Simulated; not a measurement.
{"material": "amorphous Si₅Te₅₀S₄₅", "nominal_atomic_percent": {"S": 45.0, "Si": 5.0, "Te": 50.0}, "how_its_cells_were_made": "A learned potential (a NEP) cooled 6 melts of about 100 atoms (starting temperature 1200 K) at 0.7 K/ps, under 0.3 GPa, and another, PET-MAD, annealed them. VASP, in r²SCAN+rVV10 without spin, then relaxed each glass's atoms and volume at 0 K. The melts were cooled under a load, which was chosen to bring six trial glasses near their measured densities. So fast a quench leaves more disorder than a real glass has, and the composition may really crystallise or unmix.", "cell": "Number 1 of 6. One cell's values scatter about the glass's.", "atoms_in_the_cell": {"S": 45, "Si": 5, "Te": 50}, "structure": {"method": "A learned potential's quench, last relaxed in r²SCAN+rVV10 by our DFT code.", "cubic_cell_side_angstrom": 14.469, "positions_angstrom": {"S": [[0.24, 4.26, 14.22], [8.55, 9.22, 2.07], [13.14, 1.58, 5.75], [3.96, 5.42, 1.18], [13.13, 9.03, 8.12], [7.42, 1.61, 11.86], [1.7, 0.26, 9.99], [3.02, 4.61, 7.49], [7.22, 2.1, 0.5], [4.77, 1.87, 9.27], [10.71, 0.87, 2.4], [11.28, 0.78, 0.48], [4.32, 8.22, 14.06], [8.54, 8.05, 6.15], [12.06, 6.85, 13.82], [13.17, 3.47, 13.16], [0.02, 5.02, 9.62], [3.11, 8.26, 3.05], [10.64, 5.67, 4.11], [6.71, 11.24, 13.97], [1.31, 2.26, 10.27], [10.5, 4.12, 1.22], [1.53, 8.35, 5.95], [9.93, 13.63, 3.12], [10.67, 3.09, 7.91], [9.84, 4.18, 13.75], [7.28, 1.83, 2.53], [7.8, 10.98, 2.86], [7.29, 13.88, 7.72], [0.7, 6.68, 6.63], [6.81, 8.5, 5.17], [7.45, 3.73, 3.33], [7.33, 6.46, 0.31], [1.99, 0.89, 1.17], [13.89, 9.63, 3.61], [4.9, 12.18, 13.92], [13.89, 3.14, 6.74], [1.64, 3.71, 3.34], [1.03, 7.42, 0.43], [9.89, 11.77, 12.32], [4.06, 12.96, 8.29], [5.55, 5.16, 12.45], [11.05, 5.0, 10.86], [2.81, 1.4, 6.73], [6.05, 3.09, 6.43]], "Si": [[4.2, 2.85, 7.47], [11.62, 5.04, 12.9], [3.03, 7.38, 1.09], [5.32, 6.33, 14.24], [3.32, 0.41, 8.57]], "Te": [[13.02, 14.0, 8.41], [11.07, 0.83, 11.3], [8.4, 12.19, 10.52], [10.59, 1.67, 6.05], [1.79, 7.78, 10.08], [13.12, 12.9, 12.56], [8.22, 12.52, 1.0], [1.26, 12.87, 13.61], [13.72, 13.35, 2.27], [0.03, 12.6, 6.47], [4.15, 6.28, 8.96], [10.6, 6.53, 1.84], [9.98, 8.6, 9.73], [8.25, 6.74, 10.83], [13.6, 2.84, 9.26], [12.28, 12.74, 4.63], [4.59, 10.18, 2.91], [11.81, 10.75, 0.53], [14.36, 6.88, 2.66], [5.21, 13.56, 4.24], [9.04, 0.71, 13.45], [0.52, 10.89, 1.89], [13.38, 11.68, 10.11], [2.0, 9.78, 8.07], [10.17, 11.48, 6.57], [4.56, 8.87, 6.83], [12.38, 6.89, 9.62], [3.93, 1.46, 12.58], [11.73, 8.62, 6.26], [14.04, 4.03, 2.15], [12.97, 6.19, 5.35], [3.34, 4.99, 11.46], [5.38, 4.31, 4.4], [8.99, 2.1, 9.92], [9.74, 13.64, 8.24], [10.56, 9.37, 12.8], [2.01, 1.28, 3.5], [6.94, 7.43, 2.68], [4.41, 1.38, 0.71], [2.81, 12.14, 3.94], [3.0, 11.66, 10.33], [7.01, 12.26, 5.92], [7.43, 5.1, 8.67], [5.97, 8.54, 10.76], [4.95, 13.28, 11.75], [14.08, 9.02, 11.64], [11.38, 9.49, 2.98], [6.43, 10.08, 8.51], [1.94, 10.3, 12.8], [9.02, 5.67, 6.41]]}}, "density": {"method": "The volume that VASP's r²SCAN+rVV10 gave after the learned potential's quench.", "known_error": "It was about 4% under the measured density in 32 chalcogenide glasses and films.", "g_per_cm3": 4.37}, "thermal_conductivity": {"method": "Calculated by the harmonic theory of Allen and Feldman, in r²SCAN+rVV10 without spin, by our plane-wave PAW DFT code. That relaxed the cell's atoms again at its volume, to 0.003 eV/Å, and found its force constants by perturbation theory, at 300 eV and Γ. They were interpolated to 4×4×4 wavevectors. The long-ranged forces of the Born charges are left out in this cell, where the filled and empty levels at that k-point, which may be a defect's, lie within 0.5 eV, and the levels there are smeared by 0.05 eV. A mode's diffusivity sums its couplings to the others by the heat flux, and we gave that sum's delta function a Gaussian's standard deviation of 0.38 meV, which is four spacings of the lower half of the modes. The modes have Bose–Einstein statistics, and the structure is frozen at every temperature. Anharmonicity, the long free paths of sound waves, any electrons' heat and a film's interfaces are left out.", "known_error": "It usually reads low, and it failed its check on changes. For about 35 chalcogenide glasses and films at room temperature, it gave a median of about 0.75 of the measured value, and 0.6 to 1.15 for eight in ten. Most bulk selenides read about 0.7, as did Ge₂Sb₂Te₅, the best-measured film, while one laboratory's films and two Te-rich glasses mostly read high. It followed the changes among bulk Ge–Ga–Se glasses, but among like tellurides it did worse than assuming none. Other temperatures are unchecked, and many such glasses soften or crystallise below 600 K.", "cautions": ["Some of these results are doubtful; see the notes after them."], "at_300_k_w_per_m_k": 0.161, "along_x_y_and_z_at_300_k_w_per_m_k": [0.173, 0.14, 0.17], "by_temperature_w_per_m_k": {"100 K": 0.149, "150 K": 0.156, "200 K": 0.159, "250 K": 0.16, "300 K": 0.161, "400 K": 0.162, "500 K": 0.162, "600 K": 0.162}, "notes_on_the_results": {"cautions": ["In this cell, some interpolated modes away from Γ are imaginary, and are left out."]}}, "run_times": ["r²SCAN+rVV10 relaxation, perturbation theory and Allen–Feldman sums in our DFT code (100 atoms): 865 s on 16 vCPUs (AMD EPYC)."]}